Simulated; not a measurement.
{"formula": "MnRh5B2", "space_group": "Immm", "property": "electric field gradients and quadrupole couplings", "method": {"name": "r²SCAN", "program": "dft", "known_error": "In our tests on 74 crystals, none a known magnet or with a U, 83 quadrupole couplings lay typically 10% from the measured ones, but small ones can be far off, and in four salts with nearly degenerate d orbitals Fe's Mössbauer splittings were mostly 1.6 to 3 times too large."}, "notes": ["The gradients are for atoms at rest. Vzz is the tensor's principal value of largest size. A coupling is the size of eQVzz/h, for the isotope's tabulated quadrupole moment Q (Stone, IAEA, INDC(NDS)-0833, 2021). A site's number counts its element's sites in the structure's order.", "The remaining notes are on the crystal's structure and ground state.", "r²SCAN can give a metal moments that are too large, or that the real one lacks, and can choose the wrong order."], "caution": "Some of these results are doubtful; see the notes after them.", "structure": {"cell": {"a": 2.843, "b": 5.54, "c": 12.459}, "sites": [["Mn", "2a", 0, 0, 0], ["Rh", "2d", 0.5, 0, 0.5], ["Rh", "8l", 0, 0.2473, 0.3462], ["B", "4j", 0.5, 0, 0.2842]], "relaxed_in": "r²SCAN", "starting_structure": "a calculated one from the Alexandria database"}, "values": {"sites": {"Mn": {"Vzz_1e21_V_per_m2": 1.53, "asymmetry": 0.59, "isotope": "55Mn", "quadrupole_coupling_size_MHz": 12.2, "highest_NQR_line_MHz": 3.46}, "Rh1": {"Vzz_1e21_V_per_m2": 1.5, "asymmetry": 0.8}, "Rh2": {"Vzz_1e21_V_per_m2": 3.6, "asymmetry": 0.64}, "B": {"Vzz_1e21_V_per_m2": -0.41, "asymmetry": 0.22, "Vzz_axis": "along b", "isotope": "11B", "quadrupole_coupling_size_MHz": 0.405, "highest_NQR_line_MHz": 0.204}}}, "ground_state": {"method": "r²SCAN", "program": "dft", "energy_above_hull_meV_per_atom": 28, "magnetic_order": "antiferromagnetic"}, "notes_on_the_results": {"notes": ["By Löwdin's projections, B's p orbital along the axis of Vzz holds 0.86 electrons, and the two across it 0.80 each on average. These counts move charge from anions to cations, so they compare only between sites with like neighbours, and to about 0.03 electron. In our tests an imbalance of under 0.2 electron followed the gradient poorly.", "At Mn, Rh1 and Rh2, a coarser mesh of k-points may change the gradient by up to a quarter, or by 0.04 × 10²¹ V/m² where it is small.", "The gradients are those of the magnetic state, whose order, uneven filling of the orbitals or slight distortion can give a site a gradient or an asymmetry that the structure's symmetry forbids. Where it makes a site's atoms differ, the largest is given. Vzz runs from +3.31 to +3.60 at Rh2. An NQR line leaves out the hyperfine field of that order, which would split it.", "Where the asymmetry is near 1, Vzz's sign and axis say little.", "The remaining notes are on the crystal's structure and ground state.", "In its magnetic order, a distortion shifts atoms by up to 0.02 Å, which is averaged out in the structure that is given."]}, "run_times": {"this_property": ["r²SCAN single point with electric field gradients, 2 runs (32 atoms, spin-polarised): 77 s (144 k-points) and 2.1 min (288 k-points) on 16 vCPUs (AMD EPYC).", "r²SCAN single point (32 atoms, 240 k-points, spin-polarised): 2.0 min on 16 vCPUs (AMD EPYC).", "Together these used 86 vCPU-minutes."]}}